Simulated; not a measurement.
{"film": "amorphous In–Ga–Zn oxide (In:Ga:Zn = 10:1:1)", "defect": "one F in place of an O", "series": "F atoms in place of O in amorphous In–Ga–Zn oxide (In:Ga:Zn = 10:1:1), from site to site", "method": "Plane-wave PAW DFT in our DFT code, at the one k-point (¼, ¼, ¼) and at the film's own fixed lattice. r²SCAN found the structures, with the middle of a smooth cutoff at 330 eV in the searches and then at 540 eV. HSE06, DD-PBE0 and HISS are single points at those structures, at 510 eV. DD-PBE0 has 1/ε∞ = 0.25 of exact exchange, by the film's calculated ε∞, and HISS is a double range-separated hybrid. An even number of electrons was relaxed without spin, and then tested for a lower magnetic state in r²SCAN, but not in the hybrids. \"HSE06, relaxed\" is no single point, but has each structure converged again in HSE06. At each charge DFT relaxed starting structures about the site. Where a first round of those gave a form of the wanted sort, with an even number of electrons, a learned potential proposed more. The lowest form of that sort was taken, which needn't be the lowest in the cell. Where hops were searched, it then settled, step by step, into any lower minimum that it reaches with its charge kept, either over less than 0.2 eV or, if that minimum is no hop away, by a way no higher than its lowest hop. The film wasn't annealed about it. At +1 it's the ion F⁻ at the chosen O's site, or within 2.5 Å of it. At −1, r²SCAN searched for a form that traps two further electrons on metals, of which one lies within 4.2 Å of that site or of the ion. Where there is none, or the level (+1/−1) lies over the conduction edge, it's a shallow donor as far as this search shows, and any such trap is at most metastable. Its starts had the ion at or beside its site, so that form and level are for an ion that has had no time to diffuse away. Parting into a neutral vacancy and a distant ion is often lower, and is estimated apart, where both were calculated. That adds the vacancy's formation energy to that of the added ion that is its cell's lowest in r²SCAN, with no interaction or barrier. Charge 0 wasn't searched, since all three traps of one electron that we tested gave it to the band in a larger cell. A formation energy has the Fermi level at the same method's conduction edge, counts F from ½F₂ and O from ½O₂ at rest, and has Kumagai and Oba's correction for a charge's images. A level (q/q′) is the Fermi level at which those charges' lowest forms tie. Unless they say otherwise, levels are counted from the same method's conduction edge in the perfect cell, with its atoms at rest, so a positive one is in the band. The valence edge is that cell's highest filled level, and a level under it means that the holes would rather be in the band. Two charges' forms may lie at different places, and what is calculated from both then includes the energy of that move. The edges are from a 2×2×2 mesh through Γ. Electrons that spread over more than a quarter of the atoms are the band's, and give no value. Atoms' charges and spins, lengths and harmonic wavenumbers are r²SCAN's, the last with all but the defect's own atoms held. A free energy adds the ideal gases, those atoms' modes and an O₂'s spin states, less the chosen O's three modes for each O of the film that those atoms include or replace, and no other change in the film's vibrations or edges. To see whether the glass itself had relaxed, each of r²SCAN's forms was undone and relaxed, which can miss a gain. A form one hop away wasn't, and may include one. It's the end of a hop that was recorded, and others may end lower. In, Ga and Zn count as bonded to O, F or N within 2.65, 2.35 and 2.5 Å, and to Cl within 0.35 more. Two anions are bonded within 2.1 Å, or 2.3 with Cl. A metal's count of O leaves out an added O₂. Its bond to O is broken or made if it passes that length by 0.15 Å on both sides. Coordinates are in Å from the middle of the defect's anions, or from the O that has most of a lone hole, as are a form's distances to the chosen site and to other forms. The film's change leaves out any atom that is added or taken out, with its bonds.", "film's_making": "The film is modelled by 7 cubic, periodic and stoichiometric cells of 177 atoms, with no surface and no hydrogen of their own. A learned potential cooled each from a melt, at 30 K/ps from 1,900 to 700 K, at no pressure. Most compositions were cooled more slowly, but those like this one then tend to crystallise. 1 more of this film's cells was dropped for beginning to crystallise. r²SCAN relaxed the cells to zero pressure, though a cube keeps a shear stress of about 1 GPa, and aged them: it put a vacancy (neutral, and +2) or a proton at each O, or a hydride beside each metal atom, relaxed, undid that and relaxed again, and kept any form that was over 0.04 eV lower with no O–O or metal–metal bond. A wider search can still find lower ones. A sputtered or ALD film isn't made so, and its structure may differ.", "known_errors": "At 30 sites of ten such defects in three compositions, r²SCAN's search was repeated with up to twice the starts and other random shakes. Of their 55 forms, 51 kept their energy within 0.05 eV. The other four differed by 0.3 to 0.5 eV (20 to 35% of r²SCAN's mean gap), two each way, so a search can miss a lower form. The two that fell were among the five traps beside F or Cl, so the level (+1/−1) may well be too high, there by 0.15 eV. In cells four times as large, relaxed again in r²SCAN at the lower cutoff and with no new search, 55 formation energies moved by 0.13 eV, and 39 levels by 0.12 (root mean squares; both about 9% of that gap). Those of charged added O, of two holes and of two trapped electrons moved by up to 0.5. At the same structures, 16 r²SCAN levels differed in VASP by 0.04 eV, and 47 formation energies by 0.08 (root mean squares; 3 and 6% of that gap). From each method's conduction edge, 27 two-electron levels of added O, and of N, F or Cl in an O's place, lay on average 0.60 eV higher in r²SCAN than in the RPA with G₀W₀'s edge, and 0.42 higher in HSE06 (20 and 14% of G₀W₀'s gap). DD-PBE0's and HISS's differed from the RPA's by 2 and 4% of it (root mean squares).", "lab_check": "No energy or level of this defect in an amorphous film was compared with a measurement, so those and their trends with composition are unchecked. In crystals, the enthalpies of making ZnF₂ and GaF₃ from their metals' oxides and F₂, with O₂ given off, were compared with measured ones, at 298 K and with r²SCAN's harmonic modes. HSE06's were 2.5% off (0.05 eV for each F; a root mean square), within our bar of 0.2 eV, r²SCAN's and DD-PBE0's 3%, and HISS's 6%. In crystalline In₂O₃ and ZnO, r²SCAN's search found no form that traps further electrons. That agrees with measured films of In₂O₃ and (Mg,Zn)O, in which F is a shallow donor, though most of their F gives no carrier. HSE06's gap of amorphous InGaZnO₄ is 21% under measured ones, and DD-PBE0's and HISS's are 8 to 9% over.", "cell": {"atoms": "In60 Ga6 Zn6 O105", "side_Å": 13.36, "film's_density_g/cm³": 6.57}, "site": "cell 4, site 130 (In2Ga), an O that was chosen at random, apart from its cell's others", "that_O_in_the_perfect_film": {"its_metals_(and_how_many_O_each_has)": "Ga at 1.87 Å (4 O), In at 2.19 Å (6 O), In at 2.31 Å (5 O)", "Bader_charge_e": -1.31, "electron's_potential_energy_over_the_mean_at_O_eV": 0.06, "atoms_within_3.5_Å_of_it_xyz": "O 0.00 0.00 0.00; Ga 0.48 -1.48 1.03; In 0.69 0.11 -2.07; In -1.50 1.48 0.95; O -0.31 1.15 2.63; O 2.47 0.98 -1.12; O -0.99 -1.99 2.04; O -3.05 0.43 0.00; O -0.69 3.01 -0.18; In 1.34 2.76 -0.68; O 1.12 -2.95 0.19; O 1.66 -1.19 2.43; In 2.03 0.81 2.36; O -2.46 -1.97 -0.84; O -1.25 -0.02 -3.14; O 0.43 2.19 -2.64"}, "cell's_gap_eV": {"r²SCAN": 1.03, "HSE06": 2.08, "DD-PBE0": 2.76, "HISS": 2.98, "HSE06, relaxed": 2.14}, "calculated_static_permittivity_in_the_correction": 14.6, "charges": [{"charge": "+1", "starting_structures": "21", "it_is": "a fluoride ion", "its_anions": [{"atom": "F", "its_metals_(and_how_many_O_each_has)": "Ga at 1.92 Å (3 O), In at 2.35 Å (5 O)", "Bader_charge_e": -0.81}], "from_the_chosen_site_Å": 0.25, "film's_change": {"furthest_move": "In by 0.29 Å"}, "atoms_within_3.5_Å_xyz": "F 0.00 0.00 0.00; Ga 0.46 -1.44 1.18; In 0.66 0.36 -2.22; O 2.32 1.17 -1.11; In -1.76 1.90 1.12; O -1.08 -1.77 2.07; O -0.41 1.36 2.59; O 1.08 -2.78 0.21; O 1.60 -0.95 2.50; O -2.56 -1.70 -0.81; O -3.12 0.74 0.03; In 1.96 1.05 2.38; O -0.82 3.17 -0.20; In 1.22 3.00 -0.69; O -1.33 0.21 -3.09; O 0.86 -1.61 -2.86", "its_own_atoms'_wavenumbers_cm⁻¹": [378, 215, 176], "formation_energy_eV": {"r²SCAN": -1.48, "HSE06": -1.37, "DD-PBE0": -1.07, "HISS": -1.04, "HSE06, relaxed": -1.34}, "of_which_the_images'_correction_in_r²SCAN_eV": 0.11, "to_add_for_a_free_energy_eV": {"against": "1 bar of F₂ and 0.2 bar of O₂", "100 °C": -0.06, "250 °C": -0.09}}, {"charge": "−1", "starting_structures": "47, of which 37 shared their charge with a band, or had no bond to hold it", "it_is": "a fluoride ion, with two electrons trapped near it", "its_anions": [{"atom": "F", "its_metals_(and_how_many_O_each_has)": "In at 2.15 Å (5 O), In at 2.25 Å (4 O)", "Bader_charge_e": -0.8}], "trapped_electrons": {"of_the_highest_filled_level": "Ga with 3 O has 19% (and gains 0.69 e), In with 5 O has 12% (and gains 0.35 e)", "closest_of_those_metals": "Ga–In at 2.72 Å, against 4.65 in the perfect film"}, "from_the_chosen_site_Å": 0.5, "film's_change": {"furthest_move": "Ga by 2.16 Å", "move_over_0.5_Å": "1 Ga and 1 O", "bonds_broken": "1 Ga–O", "bonds_made": "1 Ga–O"}, "atoms_within_3.5_Å_xyz": "F 0.00 0.00 0.00; In 0.85 -0.24 -1.96; In -1.42 1.22 1.25; O -0.56 2.70 0.06; O 2.57 0.58 -0.92; In 1.43 2.37 -0.47; O -2.85 0.13 0.19; O -0.13 0.76 2.81; O 0.56 1.84 -2.46; O -1.09 -0.41 -2.97; O -2.28 -2.32 -0.63; In -2.82 -0.51 -1.76; In 2.11 0.34 2.62; O 2.32 2.07 1.49; O -0.82 -2.38 2.42", "its_own_atoms'_wavenumbers_cm⁻¹": [373, 210, 163], "trapped_electrons'_Kohn–Sham_level_from_the_conduction_edge_eV": {"r²SCAN": 0.02, "HSE06": -0.45, "DD-PBE0": -1.09, "HISS": -0.92, "HSE06, relaxed": -0.58}, "formation_energy_eV": {"r²SCAN": 1.59, "HSE06": 1.49, "DD-PBE0": 1.2, "HISS": 1.3, "HSE06, relaxed": 1.44}, "of_which_the_images'_correction_in_r²SCAN_eV": 0.08, "to_add_for_a_free_energy_eV": {"against": "1 bar of F₂ and 0.2 bar of O₂", "100 °C": -0.07}}], "between_the_charges'_forms_in_r²SCAN_Å": {"+1 and −1": 0.7}, "levels_from_the_conduction_edge_eV": {"(+1/−1)": {"r²SCAN": 1.54, "HSE06": 1.43, "DD-PBE0": 1.13, "HISS": 1.17, "HSE06, relaxed": 1.39}}, "stablest_of_these_charges_at_the_conduction_edge,_before_any_hop": {"r²SCAN": "+1", "HSE06": "+1", "DD-PBE0": "+1", "HISS": "+1", "HSE06, relaxed": "+1"}, "those_methods_agree_on_it": true, "formation_energy_of_this_site's_bare_vacancy,_before_any_settling_elsewhere,_by_charge_eV": {"+2": {"r²SCAN": 3.05, "HSE06": 2.99, "DD-PBE0": 3.62, "HISS": 3.99, "HSE06, relaxed": 3.03}, "0": {"r²SCAN": 4.1, "HSE06": 3.92, "DD-PBE0": 3.96, "HISS": 4.4, "HSE06, relaxed": 3.88}}, "energy_of_filling_it_from_½F₂,_with_electrons_at_the_conduction_edge_eV": {"from charge 0 to +1": {"r²SCAN": -5.58, "HSE06": -5.29, "DD-PBE0": -5.02, "HISS": -5.44, "HSE06, relaxed": -5.21}, "from charge +2 to +1": {"r²SCAN": -4.54, "HSE06": -4.36, "DD-PBE0": -4.69, "HISS": -5.03, "HSE06, relaxed": -4.37}}, "if_it_parts_into_that_vacancy_and_a_distant_ion": {"added_ions_compared_in_this_cell": 2, "formation_energy_of_the_lowest_at_−1_eV": {"r²SCAN": -2.97, "HSE06": -2.85, "DD-PBE0": -3.17, "HISS": -3.48, "HSE06, relaxed": -2.89}, "its_sum_with_the_neutral_vacancy's_eV": {"r²SCAN": 1.14, "HSE06": 1.07, "DD-PBE0": 0.79, "HISS": 0.92, "HSE06, relaxed": 0.98}, "that_sum_over_the_searched_form_at_−1_eV": {"r²SCAN": -0.46, "HSE06": -0.42, "DD-PBE0": -0.41, "HISS": -0.38, "HSE06, relaxed": -0.46}, "level_(+1/−1)_with_that_sum,_from_the_conduction_edge_eV": {"r²SCAN": 1.31, "HSE06": 1.22, "DD-PBE0": 0.93, "HISS": 0.98, "HSE06, relaxed": 1.16}, "note": "The bare vacancy is shallow in r²SCAN, so the band may take its electrons."}, "notes": ["At charge −1, in r²SCAN, the highest filled level lies over the conduction edge or within 0.3 eV of it, so in a larger cell the band may take its electrons.", "At charge −1, the film doesn't go back once the defect is undone, but in r²SCAN stays 1.49 eV over where it began.", "In r²SCAN, HSE06, DD-PBE0, HISS and relaxed HSE06 it's a shallow donor here, unless the ion can leave its site behind, and this form at −1 is at most metastable."], "note_on_the_runs": "A run of rough relaxations has up to four, with the time of all and the steps of the longest.", "run_times": ["rough r²SCAN relaxations of a search, in our DFT code, 29 runs (177 atoms): 114 to 3,597 s each on 4 vCPUs (AMD EPYC, Intel Xeon).", "relaxations with a learned potential, and not DFT (177 atoms): 8 s on one shared H100.", "r²SCAN relaxation and single point, in our DFT code, 3 runs (177 atoms): 257 to 420 s each on 8 vCPUs (AMD EPYC, Intel Xeon).", "single points in HSE06, DD-PBE0, HISS, with the search for lower states, in our DFT code, 2 runs (177 atoms): 49 to 79 s each on one H100.", "HSE06 relaxation and single point, in our DFT code, 2 runs (177 atoms): 26 to 42 s each on one H100.", "r²SCAN force constants by finite differences, in our DFT code, 3 runs (177 atoms): 319 to 496 s each on 8 vCPUs (AMD EPYC, Intel Xeon).", "the molecule F₂ in each method, with its modes, in our DFT code (2 atoms): 194 s on 8 vCPUs (AMD EPYC 9755).", "the molecule O₂ in each method, in our DFT code (2 atoms): 82 s on one H200.", "rough r²SCAN relaxations of a search, in our DFT code (177 atoms): 9 s on one H200.", "r²SCAN relaxation and single point, in our DFT code (177 atoms): 12 s on one H200.", "single points in HSE06, DD-PBE0, HISS, with the search for lower states, in our DFT code (177 atoms): 42 s on one H200.", "HSE06 relaxation and single point, in our DFT code (177 atoms): 24 s on one H200.", "single points in r²SCAN, HSE06, DD-PBE0, HISS, with the search for lower states, in our DFT code (177 atoms): 141 s on one H200.", "single points in HSE06, with the search for lower states, in our DFT code (177 atoms): 43 s on one H200."]}